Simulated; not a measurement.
{"formula": "IrInSn2", "space_group": "Cmcm", "property": "relaxed structure and formation energy", "method": {"name": "r²SCAN", "program": "our DFT code", "known_error": "On alloys and other crystals with few anions or none in our tests, it missed measured formation enthalpies by 0.05 eV per atom and volumes by 1.5% on average. Its competing phases and elements may have used any of our builds. Put on one zero, their energies agreed within 0.13 meV per atom in nine of ten, but about one magnetic run in fifty ended in another state."}, "notes": ["A learned potential took the relaxation's first steps, and DFT finished it. No distortion of lower symmetry was looked for, except any that an order of spins or orbitals brings, so the crystal may be unstable against one.", "The values with spin–orbit coupling rest on a further run, with no atom moved. All the others leave it out. In our tests on six compounds, our DFT code and VASP differed by 0.01 eV per atom on average in the coupling's effect on the formation energy.", "The hull is built from a list of measured and predicted phases of these elements, in the same method. Most of those were relaxed by a learned potential and then loosely by DFT, which in a few left the potential's cell as it was.", "In our tests the cohesive energies of 22 transition metals missed by 0.4 eV per atom on average, and a compound carries its elements' errors in proportion.", "The states at the Fermi level are averaged over about 0.1 eV.", "The formation energy is relative to fcc Ir, tetragonal In and grey Sn.", "Our list of phases has no other structure of this formula, so none was compared.", "r²SCAN puts grey tin, the reference for Sn, about 0.1 eV per atom too far below white tin, the metal (against the real difference in Mehl et al., arXiv:2010.07168). So a metal's formation energy can be about 0.1 eV too high for each Sn atom, as our fit to measured intermetallics also finds, with a wide scatter. That changes its energy above the hull only where elemental Sn is a competing phase."], "structure": {"cell": {"a": 4.207, "b": 9.622, "c": 8.501}, "sites": [["Ir", "4c", 0, 0.2153, 0.25], ["In", "4c", 0, 0.9261, 0.25], ["Sn", "8f", 0, 0.357, 0.5496]], "relaxed_in": "r²SCAN", "before_relaxation": {"source": "a calculated one from the Alexandria database", "space_group": "Cmcm", "cell": {"a": 4.245, "b": 9.742, "c": 8.533}, "sites": [["Ir", "4c", 0, 0.2163, 0.25], ["In", "4c", 0, 0.9271, 0.25], ["Sn", "8f", 0, 0.3571, 0.5497]]}}, "values": {"formation_energy_eV_per_atom": -0.16, "energy_above_hull_meV_per_atom": 129, "cohesive_energy_eV_per_atom": 4.17, "band_gap_eV": 0.0, "states_at_fermi_level_per_eV_per_atom": 0.3, "unenhanced_sommerfeld_coefficient_mJ_per_K2_per_mol_of_atoms": 0.71, "density_g_per_cm3": 10.51, "volume_Å3_per_atom": 21.51, "magnetic_order": "none", "formation_energy_with_spin_orbit_eV_per_atom": -0.148, "band_gap_with_spin_orbit_eV": 0.0, "states_at_fermi_level_with_spin_orbit_per_eV_per_atom": 0.28, "dimensions_of_bonding": 3, "is_polar": false, "nearest_neighbours_Å": {"Ir–In": 2.78, "Ir–Sn": 2.79}, "neighbours": {"Ir": "3 In (1 at 2.78 and 2 at 2.92 Å) and 6 Sn (4 at 2.79 and 2 at 2.89 Å)", "In": "3 Ir (1 at 2.78 and 2 at 2.92 Å) and 10 Sn (2 at 3.21, 4 at 3.37 and 4 at 3.42 Å)", "Sn": "3 Ir (2 at 2.79 and 1 at 2.89 Å), 4 Sn (1 at 2.88, 2 at 3.06 and 1 at 3.41 Å) and 5 In (1 at 3.21, 2 at 3.37 and 2 at 3.42 Å)"}, "lowest_mixture_of_other_formulas": [{"formula": "Ir3In3Sn4", "space_group": "Im-3m", "share_of_atoms": 0.833, "formation_energy_eV_per_atom": -0.346, "structure_is_from": "our own calculations"}, {"formula": "Sn", "share_of_atoms": 0.167}], "energy_above_that_mixture_meV_per_atom": 129}, "notes_on_the_results": {"notes": ["No moments survive from a start with parallel spins."]}, "run_times": {"relaxation_and_ground_state": ["The learned potential PET-MAD, first guess at the structure, which DFT may not use (8 atoms): 12 s on 4 vCPUs (AMD EPYC).", "Our DFT code, r²SCAN single point, 4 runs (8 atoms): from 9 s (192 k-points, light settings) to 22 s (576 k-points) on 4 vCPUs (AMD EPYC), summing to 55 s.", "Our DFT code, r²SCAN relaxation, 2 runs (8 atoms): 11 s (240 k-points, 6 steps) and 15 s (576 k-points, 4 steps) on 16 vCPUs (AMD EPYC).", "Our DFT code, r²SCAN single point with band energies (8 atoms, 240 k-points, bands at 242 k-points): 10 s on 16 vCPUs (AMD EPYC).", "Our DFT code, r²SCAN single point with density of states (8 atoms, 108 k-points, 864-point k-mesh for the density of states): 20 s on 4 vCPUs (AMD EPYC).", "Our DFT code, r²SCAN+SOC single point with density of states (8 atoms, 108 k-points, 864-point k-mesh for the density of states): 20 s on 16 vCPUs (AMD EPYC).", "Together these used 21 vCPU-minutes."]}}